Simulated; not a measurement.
{"series": "Ions by the loss of X from Ga(OMe)X2, in the gas", "what_changes": "the ligand X", "about": "These values are gathered from the members' own records, and the series may have further members that aren't given here. A pair of members is compared in the methods that have both. The methods disagree on it if two put it in opposite orders, each by more than any stated margin, and it's otherwise too close to tell if one is within that margin. Signs are counted likewise. A percentage is null where the mean size is within the margin. Agreement between methods doesn't show that they're right.", "quantities": [{"quantity": "the threshold at 0 K of dissociative attachment, with the electron on what is lost, in eV", "methods_and_checks": ["A threshold is the least energy that an electron has to bring for the parts at rest, with no barrier or resonance calculated, and a negative one means that the step gives out energy. Single points in PySCF, in a triple-zeta basis with diffuse functions (quadruple zeta for CCSD(T)), on ωB97X-D3(BJ) structures, with a shared spin–orbit shift and, unless the value is vertical, zero-point energy. A member may never have been made. Each ion has the lowest form that any start reached. Other isomers weren't searched for, and may lie lower. Thresholds of attachment aren't checked against measurements."], "members": [{"member": "e⁻ + GaH2(OMe) → GaH(OMe) + H⁻ (X = H)", "ωB97M-V": 2.6, "PBE0-D3(BJ)": 2.63, "r²SCAN-D4": 2.56, "B2GP-PLYP-D3(BJ)": 2.79, "CCSD(T)": 2.68}, {"member": "e⁻ + GaMe2(OMe) → GaMe(OMe) + CH3⁻ (X = Me)", "ωB97M-V": 3.14, "PBE0-D3(BJ)": 3.15, "r²SCAN-D4": 3.05, "B2GP-PLYP-D3(BJ)": 3.17, "CCSD(T)": 3.18}, {"member": "e⁻ + GaCl2(OMe) → GaCl(OMe) + Cl⁻ (X = Cl)", "ωB97M-V": 0.61, "PBE0-D3(BJ)": 0.61, "r²SCAN-D4": 0.56, "B2GP-PLYP-D3(BJ)": 0.68, "CCSD(T)": 0.73}], "agreement": {"margin": 0.05, "all methods": {"on_each_member's_sign": {"agree": 3, "disagree": 0}, "on_each_pair's_order": {"agree": 3, "disagree": 0}}, "PBE0-D3(BJ) against ωB97M-V": {"on_each_member's_sign": {"agree": 3, "disagree": 0}, "on_each_pair's_order": {"agree": 3, "disagree": 0}, "mean_difference": 0.0133, "mean_absolute_difference_as_percent_of_the_mean_size": 0.6, "mean_absolute_difference_in_changes_between_members_as_percent_of_their_mean_size": 1.2}, "r²SCAN-D4 against ωB97M-V": {"on_each_member's_sign": {"agree": 3, "disagree": 0}, "on_each_pair's_order": {"agree": 3, "disagree": 0}, "mean_difference": -0.06, "mean_absolute_difference_as_percent_of_the_mean_size": 2.8, "mean_absolute_difference_in_changes_between_members_as_percent_of_their_mean_size": 2.0}, "B2GP-PLYP-D3(BJ) against ωB97M-V": {"on_each_member's_sign": {"agree": 3, "disagree": 0}, "on_each_pair's_order": {"agree": 3, "disagree": 0}, "mean_difference": 0.0967, "mean_absolute_difference_as_percent_of_the_mean_size": 4.6, "mean_absolute_difference_in_changes_between_members_as_percent_of_their_mean_size": 6.3}, "CCSD(T) against ωB97M-V": {"on_each_member's_sign": {"agree": 3, "disagree": 0}, "on_each_pair's_order": {"agree": 3, "disagree": 0}, "mean_difference": 0.08, "mean_absolute_difference_as_percent_of_the_mean_size": 3.8, "mean_absolute_difference_in_changes_between_members_as_percent_of_their_mean_size": 3.2}}}, {"quantity": "the threshold at 0 K of dissociative ionisation, in eV", "methods_and_checks": ["A threshold is the least energy that an electron has to bring for the parts at rest, with no barrier or resonance calculated, and a negative one means that the step gives out energy. Single points in PySCF, in a triple-zeta basis with diffuse functions (quadruple zeta for CCSD(T)), on ωB97X-D3(BJ) structures, with a shared spin–orbit shift and, unless the value is vertical, zero-point energy. A member may never have been made. Each ion has the lowest form that any start reached. Other isomers weren't searched for, and may lie lower. The check that follows covers only the members that are marked as within it. On 16 measured thresholds of dissociative ionisation (of halomethanes, three hydrides and three carbonyls), ωB97M-V is off by a mean of 0.25 eV (2.1%), which passes the limit of 3% that was set beforehand, as do its trends."], "members": [{"member": "e⁻ + GaH2(OMe) → GaH(OMe)⁺ + H + 2 e⁻ (X = H)", "ωB97M-V": 10.42, "PBE0-D3(BJ)": 10.34, "r²SCAN-D4": 10.45, "B2GP-PLYP-D3(BJ)": 10.31, "CCSD(T)": 10.46}, {"member": "e⁻ + GaMe2(OMe) → GaMe(OMe)⁺ + CH3 + 2 e⁻ (X = Me)", "ωB97M-V": 9.75, "PBE0-D3(BJ)": 9.67, "r²SCAN-D4": 9.61, "B2GP-PLYP-D3(BJ)": 9.63, "CCSD(T)": 9.81}, {"member": "e⁻ + GaCl2(OMe) → GaCl(OMe)⁺ + Cl + 2 e⁻ (X = Cl)", "ωB97M-V": 11.97, "PBE0-D3(BJ)": 11.95, "r²SCAN-D4": 12.04, "B2GP-PLYP-D3(BJ)": 11.9, "CCSD(T)": 12.0}], "agreement": {"margin": 0.05, "all methods": {"on_each_member's_sign": {"agree": 3, "disagree": 0}, "on_each_pair's_order": {"agree": 3, "disagree": 0}}, "PBE0-D3(BJ) against ωB97M-V": {"on_each_member's_sign": {"agree": 3, "disagree": 0}, "on_each_pair's_order": {"agree": 3, "disagree": 0}, "mean_difference": -0.06, "mean_absolute_difference_as_percent_of_the_mean_size": 0.6, "mean_absolute_difference_in_changes_between_members_as_percent_of_their_mean_size": 2.7}, "r²SCAN-D4 against ωB97M-V": {"on_each_member's_sign": {"agree": 3, "disagree": 0}, "on_each_pair's_order": {"agree": 3, "disagree": 0}, "mean_difference": -0.0133, "mean_absolute_difference_as_percent_of_the_mean_size": 0.7, "mean_absolute_difference_in_changes_between_members_as_percent_of_their_mean_size": 9.5}, "B2GP-PLYP-D3(BJ) against ωB97M-V": {"on_each_member's_sign": {"agree": 3, "disagree": 0}, "on_each_pair's_order": {"agree": 3, "disagree": 0}, "mean_difference": -0.1, "mean_absolute_difference_as_percent_of_the_mean_size": 0.9, "mean_absolute_difference_in_changes_between_members_as_percent_of_their_mean_size": 2.3}, "CCSD(T) against ωB97M-V": {"on_each_member's_sign": {"agree": 3, "disagree": 0}, "on_each_pair's_order": {"agree": 3, "disagree": 0}, "mean_difference": 0.0433, "mean_absolute_difference_as_percent_of_the_mean_size": 0.4, "mean_absolute_difference_in_changes_between_members_as_percent_of_their_mean_size": 1.4}}}, {"quantity": "the threshold at 0 K of dissociative attachment, with the electron on what remains, in eV", "methods_and_checks": ["A threshold is the least energy that an electron has to bring for the parts at rest, with no barrier or resonance calculated, and a negative one means that the step gives out energy. Single points in PySCF, in a triple-zeta basis with diffuse functions (quadruple zeta for CCSD(T)), on ωB97X-D3(BJ) structures, with a shared spin–orbit shift and, unless the value is vertical, zero-point energy. A member may never have been made. Each ion has the lowest form that any start reached. Other isomers weren't searched for, and may lie lower. Thresholds of attachment aren't checked against measurements."], "members": [{"member": "e⁻ + GaH2(OMe) → GaH(OMe)⁻ + H (X = H)", "ωB97M-V": 1.81, "PBE0-D3(BJ)": 1.77, "r²SCAN-D4": 1.82, "B2GP-PLYP-D3(BJ)": 1.87, "CCSD(T)": 1.87}, {"member": "e⁻ + GaMe2(OMe) → GaMe(OMe)⁻ + CH3 (X = Me)", "ωB97M-V": 1.73, "PBE0-D3(BJ)": 1.73, "r²SCAN-D4": 1.57, "B2GP-PLYP-D3(BJ)": 1.74, "CCSD(T)": 1.74}, {"member": "e⁻ + GaCl2(OMe) → GaCl(OMe)⁻ + Cl (X = Cl)", "ωB97M-V": 1.46, "PBE0-D3(BJ)": 1.54, "r²SCAN-D4": 1.58, "B2GP-PLYP-D3(BJ)": 1.55, "CCSD(T)": 1.54}], "agreement": {"margin": 0.05, "all methods": {"on_each_member's_sign": {"agree": 3, "disagree": 0}, "on_each_pair's_order": {"agree": 1, "disagree": 0, "too_close_to_tell": 2}}, "PBE0-D3(BJ) against ωB97M-V": {"on_each_member's_sign": {"agree": 3, "disagree": 0}, "on_each_pair's_order": {"agree": 2, "disagree": 0, "too_close_to_tell": 1}, "mean_difference": 0.0133, "mean_absolute_difference_as_percent_of_the_mean_size": 2.4, "mean_absolute_difference_in_changes_between_members_as_percent_of_their_mean_size": 34.3}, "r²SCAN-D4 against ωB97M-V": {"on_each_member's_sign": {"agree": 3, "disagree": 0}, "on_each_pair's_order": {"agree": 2, "disagree": 0, "too_close_to_tell": 1}, "mean_difference": -0.01, "mean_absolute_difference_as_percent_of_the_mean_size": 5.8, "mean_absolute_difference_in_changes_between_members_as_percent_of_their_mean_size": 80.0}, "B2GP-PLYP-D3(BJ) against ωB97M-V": {"on_each_member's_sign": {"agree": 3, "disagree": 0}, "on_each_pair's_order": {"agree": 3, "disagree": 0}, "mean_difference": 0.0533, "mean_absolute_difference_as_percent_of_the_mean_size": 3.2, "mean_absolute_difference_in_changes_between_members_as_percent_of_their_mean_size": 22.9}, "CCSD(T) against ωB97M-V": {"on_each_member's_sign": {"agree": 3, "disagree": 0}, "on_each_pair's_order": {"agree": 3, "disagree": 0}, "mean_difference": 0.05, "mean_absolute_difference_as_percent_of_the_mean_size": 3.0, "mean_absolute_difference_in_changes_between_members_as_percent_of_their_mean_size": 20.0}}}]}